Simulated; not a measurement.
{"formula": "SrF4", "space_group": "C2/m", "property": "Seebeck coefficient against doping and temperature", "of": {"carriers": "electrons"}, "method": {"name": "Boltzmann equation at a constant relaxation time, on r²SCAN's bands with spin–orbit coupling", "program": "The DFT code and BoltzTraP2 26.3.1", "known_error": "In our only tests with gaps over 1 eV in r²SCAN, on three oxides and TiCoSb, whose gaps reach 2.2 eV, it fell short of all 14 measured coefficients, typically by a third."}, "notes": ["BoltzTraP2 interpolated the bands from 579 k-points that symmetry leaves distinct, and misses further points near the edges by about 1 meV.", "Each mass is that of one parabolic band with as many electrons and the same conductivity or Seebeck coefficient.", "While one sign of carrier conducts, the coefficient depends on how the relaxation time changes with energy, and not on its length. The second set of values has scattering in proportion to the density of states, which in doped crystals missed measurements by more, nearly always falling short, and sometimes had the wrong sign.", "Doping only moves the Fermi level in the static crystal's bands, which is crude at 10²¹ per cm³. Phonon drag and polarons are left out, and whether the crystal can be so doped or so heated isn't calculated.", "The remaining notes are on the crystal's structure and ground state.", "The gap of a halide in r²SCAN is typically 25 to 35% too narrow, by our tests."], "caution": "Some of these results are doubtful; see the notes after them.", "structure": {"cell": {"a": 7.038, "b": 4.04, "c": 5.412, "beta": 116.79}, "sites": [["Sr", "2a", 0, 0, 0], ["F", "4i", 0.2731, 0, 0.8331], ["F", "4i", 0.4336, 0, 0.5798]], "relaxed_in": "r²SCAN", "starting_structure": "a calculated one from the Open Quantum Materials Database"}, "values": {"net_doping_per_cm3": [1e+18, 1e+19, 1e+20, 1e+21], "seebeck_coefficient_microvolt_per_K": {"300 K": [-876, -678, -480, -281], "600 K": [-893, -695, -496, -296], "900 K": [-895, -696, -498, -297]}, "seebeck_coefficient_with_scattering_by_density_of_states_microvolt_per_K": {"300 K": [-856, -658, -460, -268], "600 K": [-909, -710, -512, -313], "900 K": [-913, -714, -516, -316]}, "seebeck_coefficient_by_axis_microvolt_per_K": {"best conducting": {"300 K": [-876, -678, -479, -280], "600 K": [-893, -695, -496, -296], "900 K": [-894, -696, -497, -297]}, "second": {"300 K": [-873, -675, -476, -278], "600 K": [-894, -695, -496, -296], "900 K": [-895, -697, -498, -298]}, "third": {"300 K": [-897, -698, -500, -301], "600 K": [-906, -707, -509, -308], "900 K": [-903, -705, -506, -306]}}, "conductivity_over_relaxation_time_1e18_per_ohm_m_s": {"300 K": [0.0037, 0.037, 0.37, 3.6], "600 K": [0.0024, 0.024, 0.24, 2.4], "900 K": [0.0018, 0.018, 0.18, 1.8]}, "conductivity_over_relaxation_time_by_axis_1e18_per_ohm_m_s": {"best conducting": {"300 K": [0.01, 0.1, 1.0, 10], "600 K": [0.0068, 0.068, 0.68, 6.6], "900 K": [0.0051, 0.051, 0.51, 4.9]}, "second": {"300 K": [0.00045, 0.0045, 0.045, 0.43], "600 K": [0.00029, 0.0029, 0.029, 0.29], "900 K": [0.00022, 0.0022, 0.022, 0.21]}, "third": {"300 K": [0.00023, 0.0023, 0.023, 0.22], "600 K": [0.00017, 0.0017, 0.017, 0.17], "900 K": [0.00013, 0.0013, 0.013, 0.13]}}, "fermi_level_above_the_conduction_band_bottom_eV": {"300 K": [-0.21, -0.15, -0.09, -0.03], "600 K": [-0.47, -0.35, -0.23, -0.11], "900 K": [-0.73, -0.55, -0.37, -0.19]}, "conductivity_mass_in_electron_masses": {"300 K": [7.7, 7.7, 7.7, 7.9], "600 K": [12, 12, 12, 12], "900 K": [16, 16, 16, 16]}, "seebeck_mass_in_electron_masses": {"300 K": [19, 19, 19, 19], "600 K": [11, 11, 11, 11], "900 K": [7.5, 7.4, 7.4, 7.1]}, "highest_power_factor_over_relaxation_time_1e10_W_per_m_K2_s": {"300 K": 28, "600 K": 21, "900 K": 16}, "doping_at_that_power_factor_per_cm3": {"300 K": 1e+21, "600 K": 1e+21, "900 K": 1e+21}, "seebeck_coefficient_at_that_power_factor_microvolt_per_K": {"300 K": -281, "600 K": -296, "900 K": -297}, "gap_of_these_bands_eV": 2.46}, "ground_state": {"method": "r²SCAN", "program": "dft", "energy_above_hull_meV_per_atom": 78, "magnetic_order": "none"}, "notes_on_the_results": {"notes": ["The electrons are so heavy that they may hop rather than move in bands, which the calculation assumes.", "The bands have a gap of 2.46 eV, against a gap of 2.47 eV without spin–orbit coupling.", "Within 0.3 eV of their bottom, the conduction bands have minima at a point near k = (0.39, 0, −0.26) (2 valleys). Here k is in the reciprocal axes of the conventional cell. Valleys with a barrier of under 15 meV between them count as one.", "The values without an axis are for grains of all orientations side by side. In so low a symmetry the axes are the conductivity's principal ones, which are found anew at each doping and temperature. It can conduct under 5% as well along the second and along the third as it does at best, so the coefficient there is of little use.", "The highest power factor is sought among the dopings of 10¹⁷ to 10²¹ per cm³ that give the coefficient the carriers' own sign, and leave the Fermi level within 0.5 eV of the gap. At 300, 600 and 900 K it is still rising at one of those limits.", "The remaining notes are on the crystal's structure and ground state.", "The crystal's relaxation began in space group P-1 with 10 atoms in the primitive cell, and ended within 0.03 Å of the higher symmetry of space group C2/m."]}, "run_times": {"this_property": ["r²SCAN+SOC single point with band energies, 3 runs (5 atoms, 144 k-points): from 7 s (bands at 160 k-points) to 17 s (bands at 299 k-points) on 16 vCPUs (Intel Xeon), summing to 32 s.", "BoltzTraP2, band interpolation and Boltzmann transport (5 atoms, 7 bands, 579 irreducible k-points): 18 s on 4 vCPUs (AMD EPYC).", "BoltzTraP2, band interpolation and search for valleys (5 atoms, 7 bands, 579 irreducible k-points): 13 s on 4 vCPUs (AMD EPYC).", "Together these used 11 vCPU-minutes."]}}